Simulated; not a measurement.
{"formula": "TiGeMoO6", "space_group": "P-31c", "property": "magnetic ordering temperature, exchange couplings and magnons", "method": {"name": "r²SCAN+U (U = 1.4 eV on Ti and 2.7 eV on Mo) fit to collinear orders' energies, with a classical Monte Carlo", "program": "The DFT code and UppASD 6.0.2", "known_error": "On oxides and fluorides with a U it was mostly too low, and came within a quarter of the measured ordering temperature for 7 of 9 in our first test but only 1 of 11 in a second, where it gave 0.1 to 2 times the measured one, and it was far too high for a ferromagnetic iodide."}, "notes": ["These values belong to the calculated collinear order, which may well not be the real one, and another order would have others.", "The couplings are from the energies of collinear orders, with the relaxed crystal held. 11 runs were made, in cells of up to 36 atoms. The k-meshes have 24 to 75 points.", "The model leaves out anisotropy, which can hold a collinear order against a small gain.", "The Curie–Weiss temperature is much rougher than an ordering temperature, and can have the wrong sign where couplings compete.", "A coupling's neighbours are the number of such pairs that an atom of its first site has, on average.", "With the same couplings, quantum spins S would have mean-field and Curie–Weiss temperatures (S + 1)/S times as large as these classical ones.", "With a U the couplings and magnons may still be too strong. Classical spins order too low, which can hide that in the temperature.", "The remaining notes are on the crystal's structure and ground state.", "The gap in r²SCAN+U may be too narrow, but a U on Mo or W can also open a gap in a crystal that is really a metal.", "r²SCAN+U can choose the wrong magnetic order, or give one to a crystal that really has none."], "caution": "Some of these results are doubtful; see the notes after them.", "values": {"neel_temperature_K": null, "mean_field_temperature_K": null, "curie_weiss_temperature_K": -74, "model_keeps_the_order": false, "magnon_bandwidth_meV": null, "mean_spins_with_what_they_induce_μB": {"Mo": 2.0}, "chief_couplings": [{"pair": "Mo–Mo", "distance_Å": 4.43, "neighbours": 2, "spins": "opposed", "J_meV": -4.97}, {"pair": "Mo–Mo", "distance_Å": 4.93, "neighbours": 6, "spins": "67% opposed", "J_meV": -1.36}, {"pair": "Mo–Mo", "distance_Å": 6.63, "neighbours": 6, "spins": "33% opposed", "J_meV": -0.16}]}, "structure": {"cell": {"a": 4.93, "c": 8.86}, "sites": [["Ti", "2c", "1/3", "2/3", 0.25], ["Ge", "2d", "2/3", "1/3", 0.25], ["Mo", "2b", 0, 0, 0], ["O", "12i", 0.01, 0.3471, 0.6334]], "relaxed_in": "r²SCAN+U (U = 1.4 eV on Ti and 2.7 eV on Mo)", "starting_structure": "a calculated one from the Alexandria database"}, "ground_state": {"method": "r²SCAN+U", "program": "dft", "energy_above_hull_meV_per_atom": 80, "magnetic_order": "antiferromagnetic"}, "notes_on_the_results": {"notes": ["They are fitted to E = −Σ J e·e over pairs of unit vectors, so a positive J favours parallel spins. There are 4 couplings, out to 8.9 Å, which take in those of longer bonds. Of the couplings, 1 is too small to tell from none, and taken as none. The fit has no separate term for 2 bonds within that reach, the shortest at 6.63 Å, so their couplings are either missing or taken in by others. The fit misses the energies by 0.01 meV per spin, where those energies span 16 meV per spin.", "All of one atom's couplings add up to: Mo +12.4 meV. In such a sum each counts as positive where it favours this order. In the model, parallel spins lie 16 meV per spin above this order, with the structure held.", "Cooled in UppASD, the model ends in a spiral or canted state, 0.60 meV per spin below this order. That gain is 8.9% of the cooled state's energy. In that state the Mo–Mo pairs at 4.93 Å that are parallel in this order have a mean cosine of −0.50, and the Mo–Mo pairs at 4.93 Å that are opposed in this order have a mean cosine of −0.50.", "In a classical Monte Carlo (UppASD) the cooled state orders at 25 K, against 52 K in mean field. Since that state isn't the collinear order that was calculated, neither of its temperatures is given as a value."]}, "run_times": {"this_property": ["r²SCAN+U single point, 9 runs (36 atoms, spin-polarised): from 11 s to 22 s (both of those: 48 k-points) on 16 vCPUs (AMD EPYC), summing to 2.4 min.", "r²SCAN+U single point, 2 runs (18 atoms, 75 k-points, spin-polarised): 13 s each on 4 vCPUs (AMD EPYC).", "UppASD, classical Heisenberg Monte Carlo temperature scan with the model's ground state (4 spins and 28 couplings per cell, supercells of some thousands of spins): 31 s on 16 vCPUs (Intel Xeon).", "Together these used 49 vCPU-minutes."]}}